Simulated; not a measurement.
{"formula": "LaAlO3", "space_group": "Cmcm", "property": "point defect", "of": {"defect": "Al vacancy", "site": ["Al", "4c", 0, 0.406, 0.25]}, "method": {"name": "HSE06 supercell at one k-point, with the atoms held where r²SCAN left them after a search in PBEsol, and corrected for its size", "program": "VASP 6.6.1, with our DFT code for the band gap and the permittivities, and pydefect 0.10.1 for the correction", "known_error": "This sort of defect wasn't checked systematically, but donors' levels deeper than 0.1 eV were 0.3 eV from measured ones on average, and anion vacancies' 0.5 eV; it binds localised holes less deeply than our study in r²SCAN, by up to 2 eV in the widest gaps."}, "notes": ["Only the nearest neighbours are listed, so longer bonds may be left out.", "The remaining notes are on the crystal's structure and ground state.", "The gap in r²SCAN is typically 20 to 30% too narrow, by our tests."], "caution": "Some of these results are doubtful; see the notes after them.", "structure": {"cell": {"a": 12.304, "b": 7.095, "c": 10.177}, "sites": [["La", "4a", 0, 0, 0], ["La", "8e", 0.3292, 0, 0], ["Al", "4c", 0, 0.406, 0.25], ["Al", "8g", 0.1289, 0.7944, 0.25], ["O", "4c", 0, 0.9042, 0.25], ["O", "8f", 0, 0.3118, 0.0911], ["O", "8g", 0.1191, 0.5458, 0.25], ["O", "16h", 0.1773, 0.1565, 0.5936]], "relaxed_in": "r²SCAN", "starting_structure": "a calculated one from the Alexandria database"}, "values": {"host_band_gap_eV": 6.08, "stable_charges": [3, 2, 1, -1, -3], "transition_levels": [{"charges": "+3/+2", "above_valence_band_eV": 1.24, "below_conduction_band_eV": 4.85}, {"charges": "+2/+1", "above_valence_band_eV": 1.33, "below_conduction_band_eV": 4.75}, {"charges": "+1/-1", "above_valence_band_eV": 2.13, "below_conduction_band_eV": 3.95}, {"charges": "-1/-3", "above_valence_band_eV": 2.13, "below_conduction_band_eV": 3.95}]}, "ground_state": {"method": "r²SCAN", "program": "our DFT code", "energy_above_hull_meV_per_atom": 50, "magnetic_order": "none"}, "notes_on_the_results": {"notes": ["Charges from +3 to −3 were calculated, in a supercell of 90 atoms whose images lie 10.2 Å apart. There, at one mean-value k-point, away from Γ, VASP relaxed 57 defect structures with PBEsol, and then, with r²SCAN, the best at each charge that the defect held. A relaxation stops, often at its first step in the second functional, once it is predicted to gain under 4 meV more in the first or 8 meV in the second, and that gain is counted. One that runs out of steps may have up to 50 meV left. The size correction (after Kumagai and Oba) uses a static permittivity of 10.8 to 15.0 by axis. Of two sites it is on the one that is lowest at a charge of −3, by 0.15 eV in PBEsol. Its other charges were started only there, and on another site its levels may differ.", "VASP then ran HSE06 on eight of the defect's structures and on the perfect cell, with the atoms held. Those are the states that were stable in r²SCAN or might become so, and the hybrid hasn't tested any other charge. The valence-band top is the perfect cell's highest level, moved by r²SCAN's step from its k-point to the true top, and the gap of 6.1 eV is HSE06's by our DFT code.", "A hybrid can put a charge's structures and spins in another order than r²SCAN does, and tends to favour bonds between anions. So any other one that r²SCAN had relaxed was to be repeated too, if by r²SCAN's differences of energy it would come within 0.2 eV of being stable in HSE06, or within 0.8 eV where it has more such bonds than r²SCAN's choice. That added two runs, at a charge of +1. For the charge of +1, a state with one more such bond and no unpaired electron lies 0.20 eV below the first one that HSE06 ran, and takes its place. r²SCAN had put it 0.12 eV above its own choice.", "As the Fermi level rises through the gap, the defect's charge goes from +3 to +2, then +1, then −1, then −3. (+3/+2) lies 1.24 eV above the valence-band top and 4.85 eV below the conduction-band bottom. (+2/+1) lies 1.33 eV above the valence-band top and 4.75 eV below the conduction-band bottom. (+1/−1) lies 2.13 eV above the valence-band top and 3.95 eV below the conduction-band bottom. It takes more than one electron at once (negative U), and there the charge 0 lies 0.16 eV higher. (−1/−3) lies 2.13 eV above the valence-band top and 3.95 eV below the conduction-band bottom. It takes more than one electron at once (negative U), and there the charge −2 lies 0.28 eV higher.", "Counting from the valence-band top, the study from r²SCAN's energies, in the same gap, has (+3/+2) at 0.89 eV; (+2/+1) at 1.36 eV; (+1/−2) unsettled at 1.96 eV; (−2/−3) at 2.38 eV. That study's energy at a charge of −2 isn't plain r²SCAN's, whose self-interaction tends to spread a carrier. The trapped hole's energy is taken from its orbital, as calculated in the same structure without that carrier.", "At a charge of −3, its 4 nearest O (at first 1.76 Å away) move about 0.4 Å outwards. At a charge of −1, one O atom nearby moves 2.5 Å, into the empty site, and then has 1 O at 1.53 Å and 1 Al at 1.85 Å. At a charge of +1, one O atom nearby moves 1.5 Å, into the empty site, and then has 2 O at 1.46 Å. At a charge of +2, with one unpaired electron and 81% of the atoms' spin on two O, one O atom nearby moves 1.9 Å, into the empty site, and then has 2 O at 1.37 to 1.48 Å. At a charge of +3, one O atom nearby moves 1.7 Å, into the empty site, and then has 2 O at 1.44 Å, while one other O atom moves 1.4 Å towards the site, and 4 atoms have between them formed 3 O–O bonds of 1.44 Å.", "At a charge of +3, HSE06 leaves a force of 1.3 eV/Å, net of any in the perfect cell, on an atom, so that state might gain up to some tenths of an eV by relaxing. With self-interaction taken out, the study in r²SCAN traps a hole 2.38 eV from the valence-band top, at a charge of −2. Methods can differ by half an eV or more on such a carrier, even on one structure.", "At a charge of +2 and +1 at least one starting structure didn't settle, or rearranged the whole cell, and is left out. At a charge of −1 or above, the vacancy's holes can bond the anions around it in many ways. So further starting structures brought those anions together, or moved one towards the empty site. The most promising new structures, if any, were also relaxed in r²SCAN, and count where it finds them clearly lower. A still lower one isn't ruled out. Much of the conduction-band bottom lies on La, whose 4f levels r²SCAN misplaces, so the defect's levels are less sure than usual.", "The charge +2 is stable by only 0.05 eV, which is within this method's error, so it may not be stable at all. HSE06 often makes so wide a gap too narrow, by a few tenths of an eV or, in the widest, by over 2 eV, so levels may lie further from one edge or both than is given, and one just inside the true gap may be missed.", "The remaining notes are on the crystal's structure and ground state.", "The crystal lies 50 meV per atom above another structure of this formula, a measured one (COD 1521190) in space group R-3c."]}, "run_times": {"this_property": ["Our DFT code, r²SCAN single point (30 atoms, 24 k-points): 14 s on 4 vCPUs (AMD EPYC).", "Our DFT code, HSE06 single point with band energies (30 atoms, 18 k-points, bands at 1 k-point): 3.4 min on 16 vCPUs (AMD EPYC).", "Our DFT code, r²SCAN single point with band energies (30 atoms, 48 k-points, bands at 4 k-points): 19 s on 4 vCPUs (AMD EPYC).", "Our DFT code, r²SCAN DFPT Γ-point phonons, permittivity and Born charges with their ground state (30 atoms, 24 k-points, further k-points of its own for the field's response): 66 s on 16 vCPUs (AMD EPYC).", "pydefect, finite-size charge corrections, 75 runs: 2 to 8 s each on 4 vCPUs, summing to 3.4 min.", "Its runs, timed or not, include those on the perfect crystal, and the semilocal search for the defect's structures."]}}